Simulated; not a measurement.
{"formula": "Tc2O5", "space_group": "C2/c", "property": "altermagnetism and spin splitting", "method": {"name": "r²SCAN", "program": "dft", "known_error": "Its classing of a given order agreed with a second analysis for all 137 antiferromagnets in our tests, so it is as sure as the calculated order and structure."}, "notes": ["These values belong to the calculated collinear order, which may well not be the real one, and another order would have others.", "In the calculated order, spins are opposed in all of the Tc–Tc pairs at 3.16 Å and in none at 3.46 Å. The real crystal's pattern can be another.", "The remaining notes are on the crystal's structure and ground state.", "Without a U, r²SCAN can turn an insulating oxide or halide with moments into a metal.", "r²SCAN can give a metal moments that are too large, or that the real one lacks, and can choose the wrong order."], "structure": {"cell": {"a": 12.425, "b": 4.73, "c": 5.36, "beta": 102.23}, "sites": [["Tc", "8f", 0.1416, 0.2462, 0.2842], ["O", "4e", 0, 0.3919, 0.25], ["O", "8f", 0.1085, 0.0536, 0.9824], ["O", "8f", 0.2029, 0.4269, 0.6347]], "relaxed_in": "r²SCAN", "starting_structure": "a calculated one from the Alexandria database"}, "values": {"is_altermagnet": false, "largest_spin_moment_within_a_sphere_μB": 0.53, "best_other_order_less_best_altermagnet_meV_per_magnetic_atom": -4.4}, "ground_state": {"method": "r²SCAN", "program": "dft", "energy_above_hull_meV_per_atom": 18, "magnetic_order": "antiferromagnetic"}, "notes_on_the_results": {"notes": ["It isn't an altermagnet, since an inversion takes one spin's atoms to the other's, which makes the two spins' bands the same at every k-point. Of the orders that were searched, the best altermagnet lies 4.4 meV per Tc higher. That compares the best order of each sort on the structure and k-points of the search's rougher runs, and so leaves out what each gains by relaxing."]}}